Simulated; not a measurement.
{"material": "amorphous Si oxynitride with 11% N", "nominal_atomic_percent": {"N": 7.2, "O": 58.27, "Si": 34.53}, "how_its_cells_were_made": "The learned potential PET-MAD-S 1.6 cooled 6 melts of about 100 atoms (starting temperature 4200 to 4500 K) at 93 to 99 K/ps, with its pressure corrected to DFT's, to 45% of their starting temperature, and then to 300 K in a few ps. VASP, in r²SCAN+rVV10 without spin, then relaxed each glass's atoms and volume at 0 K. Springs kept the hot anions from pairing. So fast a quench leaves more disorder than a real glass has, and the composition may really crystallise or unmix.", "cell": "Number 4 of 6. One cell's values scatter about the glass's.", "atoms_in_the_cell": {"N": 6, "O": 57, "Si": 33}, "structure": {"method": "A learned potential's quench, last relaxed in r²SCAN+rVV10 by our DFT code.", "cubic_cell_side_angstrom": 11.136, "positions_angstrom": {"N": [[8.14, 6.69, 5.33], [2.72, 9.86, 3.85], [5.93, 5.04, 6.32], [5.45, 2.5, 0.52], [0.61, 8.72, 10.21], [4.85, 0.6, 10.23]], "O": [[0.27, 8.18, 4.15], [8.73, 3.49, 0.9], [4.08, 7.5, 3.55], [7.79, 1.2, 5.3], [9.61, 9.14, 8.54], [10.6, 0.44, 8.79], [4.65, 9.07, 5.64], [5.39, 7.16, 1.03], [7.62, 9.78, 1.91], [7.39, 0.24, 11.1], [3.37, 4.54, 5.22], [3.53, 1.01, 7.92], [10.85, 7.03, 6.37], [2.7, 10.27, 9.47], [9.58, 7.0, 9.97], [9.17, 7.73, 2.95], [9.88, 2.6, 4.6], [8.38, 6.3, 7.69], [6.52, 8.93, 10.68], [0.78, 9.77, 7.6], [2.43, 6.96, 0.52], [4.36, 5.01, 0.09], [2.35, 9.47, 1.07], [4.54, 7.34, 9.64], [6.63, 7.39, 3.26], [7.47, 2.37, 9.91], [1.09, 5.69, 4.51], [2.33, 7.75, 5.58], [3.74, 3.53, 7.51], [9.79, 4.69, 6.14], [8.55, 5.38, 2.93], [2.51, 5.56, 9.55], [4.14, 3.88, 2.36], [10.26, 9.98, 2.59], [8.78, 0.88, 2.88], [2.9, 1.87, 1.23], [3.75, 6.1, 7.32], [2.38, 7.93, 8.35], [7.57, 3.05, 3.31], [0.24, 7.83, 1.54], [4.94, 9.86, 8.15], [8.69, 4.6, 9.61], [9.14, 9.35, 11.06], [10.13, 2.45, 7.27], [6.95, 6.48, 10.0], [1.98, 4.36, 0.9], [1.81, 3.37, 3.35], [8.26, 9.92, 4.39], [3.22, 2.71, 9.95], [6.28, 7.74, 7.15], [4.85, 9.4, 2.07], [10.21, 2.63, 9.97], [6.54, 4.75, 1.55], [6.91, 10.23, 6.61], [1.3, 2.4, 8.39], [9.56, 10.72, 6.47], [0.96, 3.43, 5.77]], "Si": [[0.89, 7.14, 5.2], [1.62, 9.21, 8.88], [5.81, 7.46, 10.62], [8.38, 6.12, 9.37], [7.9, 4.13, 2.16], [8.12, 10.8, 5.73], [9.44, 6.22, 6.33], [3.42, 8.59, 4.7], [7.63, 9.83, 0.3], [3.96, 1.84, 11.08], [5.29, 7.84, 2.49], [2.79, 5.44, 0.0], [3.27, 9.67, 2.37], [6.37, 1.42, 10.68], [1.87, 4.27, 4.72], [10.4, 10.33, 7.78], [8.5, 1.96, 4.05], [4.06, 10.97, 8.91], [8.77, 3.22, 10.42], [3.34, 6.71, 8.72], [6.83, 6.37, 6.47], [5.18, 4.06, 1.13], [10.49, 3.27, 5.93], [1.42, 8.23, 0.52], [10.89, 2.02, 8.63], [8.08, 6.78, 3.62], [2.65, 3.33, 1.99], [8.73, 10.41, 2.92], [2.93, 2.46, 8.37], [4.3, 4.77, 6.56], [10.04, 8.56, 9.99], [5.67, 9.22, 6.87], [10.6, 8.42, 2.81]]}}, "density": {"method": "The volume that VASP's r²SCAN+rVV10 gave after the learned potential's quench.", "known_error": "It was 4% from the measured density (root mean square) in 45 oxide glasses and dense films.", "g_per_cm3": 2.31}, "thermal_conductivity": {"method": "Calculated by the harmonic theory of Allen and Feldman, in r²SCAN+rVV10 without spin, by our plane-wave PAW DFT code. That relaxed the cell's atoms again at its volume, to 0.003 eV/Å, and found its force constants by perturbation theory, at 500 eV and Γ. They were interpolated to 4×4×4 wavevectors, with the long-ranged forces of the Born charges. A mode's diffusivity sums its couplings to the others by the heat flux, and we gave that sum's delta function a Gaussian's standard deviation of 1.6 meV, which is four spacings of the lower half of the modes. The modes have Bose–Einstein statistics, and the structure is frozen at every temperature. Anharmonicity, the long free paths of sound waves, any electrons' heat and a film's interfaces are left out.", "known_error": "It usually reads low, and it failed its check on films. For about 55 bulk oxide glasses at room temperature, it gave a median 0.8 of the measured value, and 0.65 to 1.1 for eight in ten. About a quarter of those were measured as diffusivities, which we multiplied by our own heat capacities. For 19 oxide and nitride films the median was 0.8 too, but that range was 0.5 to 1.6, and it predicted the changes between one laboratory's films no better than assuming none. In–Zn and In–Ga–Zn oxides read 0.45 to 0.75, and no oxide of Hf or Zr could be checked. Other temperatures are nearly unchecked, and the cold values can be much lower still, as Si₃N₄'s was at 100 K.", "at_300_k_w_per_m_k": 0.945, "along_x_y_and_z_at_300_k_w_per_m_k": [1.04, 0.901, 0.894], "by_temperature_w_per_m_k": {"100 K": 0.441, "150 K": 0.632, "200 K": 0.768, "250 K": 0.869, "300 K": 0.945, "400 K": 1.05, "500 K": 1.12, "600 K": 1.16}}, "dielectric_response": {"method": "Perturbation theory in r²SCAN+rVV10 by our DFT code, on a shifted 2×2×2 mesh, with the ions' part from the harmonic modes at Γ. One soft mode can dominate that part in a cell.", "known_error": "These weren't themselves checked against measurements. In 356 oxide cells both constants were a median 2% above those of a method in VASP, whose static constant erred by about 25% against measured oxides. That one was 1.6 to 1.8 times too high for five of nine films with much La or Zr, and only 0.4 to 0.6 of the four highest measured constants, those of Nb₂O₅, SrTa₂O₆, LaLuO₃ and a bismuth borate.", "electronic_dielectric_constant": 2.31, "static_dielectric_constant": 4.2, "mean_born_charges_e": {"N": -1.83, "O": -1.66, "Si": 3.2}}, "run_times": ["r²SCAN+rVV10 relaxation, perturbation theory with a field and Allen–Feldman sums in our DFT code (96 atoms): 369 s on 16 vCPUs (AMD EPYC)."]}